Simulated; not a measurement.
{"formula": "SrSc4O6", "space_group": "Cmcm", "property": "surface energy and work function", "of": {"face": "(0 0 1)", "terminations": ["SrO, with O at 1.56 Å beneath it as cut", "O, with Sc at 0.34 Å beneath it as cut"]}, "method": {"name": "r²SCAN on a slab", "program": "dft", "known_error": "In our r²SCAN tests, work functions were 0.2 eV too low on average and up to 0.7 (37 faces of 16 crystals), and five elements' mean surface energies within 21% of measurement; compounds' are untested."}, "notes": ["The surface stress is rough: in our test on one face of a metal, it went from 0.8 to 1.9 N/m with the mesh and the thickness.", "The cut breaks 18.2 Sr–O (2.55 to 2.92 Å) and 6.1 Sc–O (2.03 Å) bonds per nm², for the two new faces together.", "The slab's two sides differ, so its energy and stress are their means, and any pair of numbers is in the order of the terminations.", "The slab is bare and stoichiometric. A learned potential (PET-OMat) chose its cut and starting positions, from which r²SCAN relaxed it, with its middle held. A reconstruction may have been missed, and no other thickness was tried."], "caution": "Some of these results are doubtful; see the notes after them.", "structure": {"cell": {"a": 3.161, "b": 10.436, "c": 16.064}, "sites": [["Sr", "4c", 0, 0.1549, 0.25], ["Sc", "8f", 0, 0.0986, 0.6319], ["Sc", "8f", 0, 0.363, 0.5421], ["O", "4a", 0, 0, 0], ["O", "4c", 0, 0.8331, 0.25], ["O", "8f", 0, 0.2722, 0.0853], ["O", "8f", 0, 0.4655, 0.6531]], "relaxed_in": "r²SCAN", "starting_structure": "a calculated one from the Alexandria database", "slab": {"atoms": 22, "thickness_A": 16.1, "surface_cell": {"a": 3.16, "b": 5.45, "gamma": 73.1}}}, "values": {"mean_surface_energy_J_per_m2": 1.26, "work_function_eV": [2.84, 2.11], "mean_tensile_surface_stress_averaged_over_directions_N_per_m": 0.2, "outer_atoms_move_out_from_slab_middle_A": [{"Sr": 0.13, "O": -0.15}, {"O": -0.01}]}, "ground_state": {"method": "r²SCAN", "program": "dft", "energy_above_hull_meV_per_atom": 78, "magnetic_order": "none"}, "notes_on_the_results": {"notes": ["Those differ slightly, which adds to the error of any difference between the runs, and can by itself fail a check.", "Another cut of this face gives 1.18 J/m²."]}, "run_times": {"this_property": ["The learned potential PET-OMat, first guess at the structure, which DFT may not use (22 atoms): 11 s on 4 vCPUs (AMD EPYC).", "The learned potential PET-OMat, screening and relaxations of candidate slabs, 5 runs: from 11 s (at most 112 atoms) to 6.2 min (at most 112 atoms, 14 faces) on 16 vCPUs (AMD EPYC), summing to 14 min.", "r²SCAN relaxation in a fixed cell, 2 runs (cell with vacuum): 2.5 min (110 atoms, 18 k-points, 9 steps) and 4.3 min (154 atoms, 12 k-points, 6 steps) on 16 vCPUs.", "r²SCAN relaxation in a fixed cell (44 atoms, 48 k-points, cell with vacuum, 9 steps): 7 s on one H100 GPU.", "r²SCAN single point, 3 runs: from 58 s (44 atoms, 540 k-points) to 3.1 min (22 atoms, 984 k-points) on 16 vCPUs, summing to 7.0 min.", "r²SCAN single point, 2 runs: 2.0 min (22 atoms, 896 k-points) and 4.2 min (44 atoms, 108 k-points, cell with vacuum) on 4 vCPUs.", "r²SCAN single point (22 atoms, 900 k-points): 4 s on one H100 GPU.", "r²SCAN single point (154 atoms, 24 k-points, cell with vacuum): 8.8 min on 32 vCPUs (Intel Xeon).", "r²SCAN single point (22 atoms, 180 k-points, cell with vacuum): 75 s on 16 vCPUs (Intel Xeon).", "r²SCAN relaxation in a fixed cell (22 atoms, 84 k-points, cell with vacuum, 6 steps): 6.2 min on 16 vCPUs (Intel Xeon).", "Together these used 15 vCPU-hours and 10 s of an H100.", "These runs were for 4 cuts of its faces together."]}}